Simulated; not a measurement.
{"formula": "NbON", "space_group": "P2_1/c", "property": "point defect", "of": {"defect": "O on N's site"}, "method": {"name": "r²SCAN supercell at one k-point, searched from several starting structures in PBEsol, relaxed in VASP, given its energies by single points in our DFT code, corrected for its size, and set against HSE06's band edges", "program": "VASP 6.6.1 for the supercells' structures, with our DFT code for their energies, our DFT code for the band edges and the permittivity, and pydefect 0.10.1 for the correction", "known_error": "This sort of defect wasn't checked systematically, but donors' levels deeper than 0.1 eV were 0.4 eV from measured ones on average, and anion vacancies' 0.6 eV; formation energies were 0.5 eV off for Schottky and Frenkel pairs, nearly all in halides, and a like calculation of neutral oxygen vacancies was 0.8 eV off. All those tests but the oxygen vacancies' had VASP's energies for the supercells, and not our DFT code's. The cells weren't relaxed again in our DFT code, which would usually change the energies only slightly."}, "notes": ["Charges from +1 to −1 were calculated, in a supercell of 96 atoms whose images lie 10.4 Å apart. There, at one mean-value k-point, away from Γ, VASP relaxed ten defect structures with PBEsol, and then, with r²SCAN, the best at each charge that the defect held. A relaxation stops, often at its first step in the second functional, once it is predicted to gain under 4 meV more in the first or 8 meV in the second, and that gain is counted. One that runs out of steps may have up to 50 meV left. The size correction (after Kumagai and Oba) uses a static permittivity of 22 to 40 by axis.", "Only the nearest neighbours are listed, so longer bonds may be left out. In such a compound of Nb, HSE06's gap may be too wide as well as too narrow, and the levels' depths err with it. The edges' error also passes into the formation energies of charged states, and of those with a shallow or localised carrier.", "The remaining notes are on the crystal's structure and ground state.", "The gap in r²SCAN is typically 20 to 30% too narrow, by our tests."], "caution": "Some of these results are doubtful; see the notes after them.", "structure": {"cell": {"a": 4.982, "b": 5.04, "c": 5.197, "beta": 99.72}, "sites": [["Nb", "4e", 0.2074, 0.0483, 0.2804], ["O", "4e", 0.4394, 0.1782, 0.6503], ["N", "4e", 0.0547, 0.7451, 0.5253]], "relaxed_in": "r²SCAN", "starting_structure": "a measured one from the Crystallography Open Database"}, "values": {"host_band_gap_eV": 2.76, "stable_charges": [1, 0], "further_charges_may_be_stable": true, "transition_levels": [{"charges": "+1/0", "above_valence_band_eV": 2.75, "below_conduction_band_eV": 0.02, "kind": "shallow donor"}], "formation_energy_with_fermi_level_at_valence_band_top_eV": {"+1": -2.44, "0": 0.3}, "formation_energy_with_fermi_level_in_mid_gap_eV": -1.06, "growth_for_these_energies": {"chemical_potentials_from_elements_at_0_K_eV": {"O": -3.3, "N": -0.8}, "in_equilibrium_with": ["solid Nb₅N₆ from the Materials Project", "solid Nb₁₂O₂₉ from the Materials Project"]}}, "ground_state": {"method": "r²SCAN", "program": "our DFT code", "energy_above_hull_meV_per_atom": 0, "magnetic_order": "none"}, "notes_on_the_results": {"notes": ["Aligned by the mean electrostatic potential, HSE06's valence-band top lies 0.52 eV below r²SCAN's, and its conduction-band bottom 0.29 eV above r²SCAN's, whose gap is 1.95 eV with the supercell's settings. Unless it is said below, a deep level stays put while those edges move, so its depth changes by that edge's shift.", "The formation energies and levels are from single points in our DFT code with r²SCAN, at the same k-point, on the structures that VASP relaxed: the perfect cell's and the defect's at a charge of +1. The elements' energies are our DFT code's too, as the chemical potentials are. The structures, the spins, the orbitals that decide which states count and the band masses are VASP's. So are r²SCAN's own gap and band edges above.", "The level (+1/0) is shallow: no deeper state of its electron was found by a search that began in PBEsol, and a hydrogen-like model with a calculated band mass of 1.1 free-electron masses binds it by roughly 0.019 eV.", "At a charge of +1, it has 4 Nb at 2.09 to 2.23 Å, 1 O at 2.50 Å and 1 N at 2.50 Å, where N had 4 Nb at 2.04 to 2.20 Å, 1 O at 2.51 Å and 1 N at 2.53 Å.", "By these energies the crystal can't form from N₂ and O₂ at 1000 K and 1 bar (−1.03 eV for N and −1.10 eV for O), so the growth that needs the least of those gases is taken, whether or not it is the best.", "At a charge of −1 the extra electrons spread widely from each of the search's usual starting structures that settled in PBEsol, whose conduction band lies too low. So four distorted starting structures were relaxed again at a k-point where that band lies 0.21 eV higher. None gave a settled structure with those electrons localised in the gap. A DX centre isn't ruled out.", "With the Fermi level less than 2.44 eV above the valence-band top its energy is below zero, so it would form until it had pushed the Fermi level back."]}, "run_times": {"this_property": ["Our DFT code, r²SCAN single point, 3 runs: from 10 s (12 atoms, 80 k-points) to 66 s (96 atoms, 1 k-point) on 4 vCPUs (Intel Xeon), summing to 1.7 min.", "Our DFT code, HSE06 single point with band energies (12 atoms, 80 k-points, bands at 5 k-points): 65 s on 16 vCPUs (AMD EPYC).", "Our DFT code, r²SCAN single point with band energies (12 atoms, 160 k-points, bands at 4 k-points): 11 s on 4 vCPUs (AMD EPYC).", "Our DFT code, r²SCAN DFPT Γ-point phonons, permittivity and Born charges with their ground state (12 atoms, 120 k-points, further k-points of its own for the field's response): 26 s on 16 vCPUs (AMD EPYC).", "pydefect, finite-size charge corrections, 12 runs: 2 to 3 s each on 4 vCPUs, summing to 30 s.", "Its runs, timed or not, include those on the perfect crystal, and any on an element, but not those behind its hull of competing phases."]}}